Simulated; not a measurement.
{"formula": "CePdIn4", "space_group": "Cmcm", "property": "magnetic ground state among collinear orders", "method": {"name": "r²SCAN", "program": "dft", "known_error": "On compounds of Ce, Yb and the actinides in our tests, it told rightly whether a magnet has a net moment or is an antiferromagnet in 29 of 41, and gave moments to 30 of 43 that have no magnetic order."}, "notes": ["The moments are spins alone, and a site's is that within a sphere whose radius is about 0.4 of its atom's shortest bond.", "r²SCAN leaves the 4f electron of trivalent Ce at the Fermi level, which can make an insulator a metal. A partly filled 4f shell has several states in r²SCAN, and a calculation can end in one that is up to 0.1 eV per atom above the lowest.", "r²SCAN can give a metal moments that are too large, or that the real one lacks, and can choose the wrong order.", "The moment on Ce is the spin alone, without the orbital moment, which opposes the spin and is usually larger."], "caution": "Some of these results are doubtful; see the notes after them.", "structure": {"cell": {"a": 4.568, "b": 17.077, "c": 7.319}, "sites": [["Ce", "4c", 0, 0.3826, 0.25], ["Pd", "4c", 0, 0.724, 0.25], ["In", "4a", 0, 0, 0], ["In", "4c", 0, 0.5695, 0.25], ["In", "8f", 0, 0.184, 0.0476]], "relaxed_in": "r²SCAN", "starting_structure": "a calculated one from the Materials Project"}, "values": {"magnetic_order": "antiferromagnetic", "kind_of_order_is_decided_in_this_method": false, "net_moment_μB_per_formula_unit": 0.0, "site_moments_μB": {"Ce": [1.05, -1.05]}, "list_of_orders": [{"order": "the ground state's order (spins opposed in all of the Ce–Ce pairs at 4.57 Å, half at 5.43 Å and half at 6.25 Å)", "energy_meV_per_magnetic_atom": -109}, {"order": "spins opposed in all of the Ce–Ce pairs at 4.57 Å, none at 5.43 Å and half at 6.25 Å", "energy_meV_per_magnetic_atom": -109}, {"order": "spins opposed in all of the Ce–Ce pairs at 4.57 Å, all at 5.43 Å and half at 6.25 Å", "energy_meV_per_magnetic_atom": -109}, {"order": "spins opposed in none of the Ce–Ce pairs at 4.57 Å, all at 5.43 Å and none at 6.25 Å", "energy_meV_per_magnetic_atom": -1.8}, {"order": "parallel spins", "energy_meV_per_magnetic_atom": 0}]}, "ground_state": {"method": "r²SCAN", "program": "dft", "energy_above_hull_meV_per_atom": 0}, "notes_on_the_results": {"notes": ["By their coarse meshes of k-points, the list's energies can be several meV off.", "The magnetic order is undecided, since the states that were compared may fill their orbitals differently. The values are for the one that ends lowest. Spins are opposed in all of the Ce–Ce pairs at 4.57 Å and in half at 5.43 Å. The spins form (111) layers 1.0 to 2.8 Å apart, two up and two down.", "This is the lowest state found from nine collinear starts. The list's distances and energies, per Ce, are from rougher runs with fewer k-points, on the structure relaxed from parallel spins. With the full k-points, and relaxed only where that promised a gain, this state lies 116 meV per Ce below parallel spins. Relaxing this order promised next to no gain, so its structure is the one to which the parallel start relaxed. The list leaves out further states, from +0.7 up.", "In our runs on such 4f spins, the parallel order and the best opposed one mostly lie within a few meV, so a difference this large probably comes from another filling of the 4f orbitals. So the order is in doubt."]}}